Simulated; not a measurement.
{"formula": "CaPtAs", "space_group": "P-6m2", "property": "relaxed structure and formation energy", "method": {"name": "r²SCAN", "program": "our DFT code", "known_error": "On compounds other than oxides and halides in our tests, it missed measured formation enthalpies by 0.06 eV per atom and volumes by 1.6% on average. Its competing phases and elements may have used any of our builds. Put on one zero, their energies agreed within 0.13 meV per atom in nine of ten, but about one magnetic run in fifty ended in another state."}, "notes": ["A learned potential took the relaxation's first steps, and DFT finished it. No distortion of lower symmetry was looked for, except any that an order of spins or orbitals brings, so the crystal may be unstable against one.", "The values with spin–orbit coupling rest on a further run, with no atom moved. All the others leave it out. In our tests on six compounds, our DFT code and VASP differed by 0.01 eV per atom on average in the coupling's effect on the formation energy.", "The hull is built from a list of measured and predicted phases of these elements, in the same method. Most of those were relaxed by a learned potential and then loosely by DFT, which in a few left the potential's cell as it was.", "In our tests the cohesive energies of 22 transition metals missed by 0.4 eV per atom on average, and a compound carries its elements' errors in proportion.", "The states at the Fermi level are averaged over about 0.1 eV.", "A label such as Ca1 counts that element's sites, in the structure's order.", "The formation energy is relative to fcc Ca, fcc Pt and black As (not its usual form)."], "structure": {"cell": {"a": 4.216, "c": 12.493}, "sites": [["Ca", "1a", 0, 0, 0], ["Ca", "2g", 0, 0, 0.3331], ["Pt", "1d", "1/3", "2/3", 0.5], ["Pt", "2i", "2/3", "1/3", 0.1673], ["As", "1f", "2/3", "1/3", 0.5], ["As", "2h", "1/3", "2/3", 0.1632]], "relaxed_in": "r²SCAN", "before_relaxation": {"source": "a calculated one from the Alexandria database", "space_group": "P-6m2", "cell": {"a": 4.255, "c": 12.532}, "sites": [["Ca", "1a", 0, 0, 0], ["Ca", "2g", 0, 0, 0.3327], ["Pt", "1d", "1/3", "2/3", 0.5], ["Pt", "2i", "2/3", "1/3", 0.1692], ["As", "1f", "2/3", "1/3", 0.5], ["As", "2h", "1/3", "2/3", 0.1614]]}}, "values": {"formation_energy_eV_per_atom": -1.134, "energy_above_hull_meV_per_atom": 19, "cohesive_energy_eV_per_atom": 4.68, "band_gap_eV": 0.0, "states_at_fermi_level_per_eV_per_atom": 0.52, "unenhanced_sommerfeld_coefficient_mJ_per_K2_per_mol_of_atoms": 1.24, "density_g_per_cm3": 8.03, "volume_Å3_per_atom": 21.37, "magnetic_order": "none", "formation_energy_with_spin_orbit_eV_per_atom": -1.115, "band_gap_with_spin_orbit_eV": 0.0, "states_at_fermi_level_with_spin_orbit_per_eV_per_atom": 0.54, "dimensions_of_bonding": 3, "is_polar": false, "nearest_neighbours_Å": {"Pt–As": 2.43, "Ca–As": 3.18, "Ca–Pt": 3.2}, "neighbours": {"Ca1": "6 As at 3.18 Å [CaAs₆ trigonal prism]", "Ca2": "6 Pt (3 at 3.20 and 3 at 3.21 Å) and 6 As (3 at 3.21 and 3 at 3.23 Å) [CaAs₆ octahedron, angles 82 to 98°]", "Pt1": "3 As at 2.43 Å and 6 Ca at 3.21 Å [PtAs₃ trigonal plane]", "Pt2": "3 As at 2.43 Å and 6 Ca (3 at 3.20 and 3 at 3.21 Å) [PtAs₃ trigonal plane]", "As1": "3 Pt at 2.43 Å and 6 Ca at 3.21 Å", "As2": "3 Pt at 2.43 Å and 6 Ca (3 at 3.18 and 3 at 3.23 Å)"}, "lowest_mixture_of_other_formulas": [{"formula": "Ca3Pt2As3", "space_group": "Cmcm", "share_of_atoms": 0.711, "formation_energy_eV_per_atom": -1.152, "structure_is_from": "Alexandria"}, {"formula": "CaPt2", "space_group": "Fd-3m", "share_of_atoms": 0.167, "formation_energy_eV_per_atom": -1.024, "structure_is_from": "the Materials Project"}, {"formula": "CaPt4As6", "space_group": "C2/c", "share_of_atoms": 0.122, "formation_energy_eV_per_atom": -0.748, "structure_is_by_analogy": true}], "energy_above_that_mixture_meV_per_atom": -53}, "measured": ["Measured on CaPtAs (I41md): Sommerfeld coefficient 1.33 mJ/(K² mol of atoms) (from the normal-state heat capacity, on a polycrystal and a single crystal).", "Measured on CaPtAs (I41md): band gap 0 eV (a metal, no gap)."], "notes_on_the_results": {"notes": ["Through its 6 As, each Ca shares faces with 2 Ca, edges with 6 Ca and 6 Pt, and corners with 12 Ca (Ca–As–Ca 135°) and 6 Pt. Through its 3 As, each Pt shares edges with 6 Ca, and corners with 6 Ca and 6 Pt (Pt–As–Pt 120°).", "The crystal lies 19 meV per atom above another structure of this formula, one from Alexandria in space group I4_1md. That structure has a formation energy of −1.153 eV per atom and 21.3 Å³ per atom, and is listed with 6 atoms in its primitive cell. On its own mesh of k-points, that structure's gap is zero in r²SCAN.", "No lower state came from starting with parallel or opposed spins."]}, "run_times": {"relaxation_and_ground_state": ["The learned potential PET-MAD, first guess at the structure, which DFT may not use (9 atoms): 16 s on 4 vCPUs (AMD EPYC).", "Our DFT code, r²SCAN single point, 11 runs (9 atoms): from 12 s (72 k-points, spin-polarised) to 41 s (243 k-points, spin-polarised, light settings) on 4 vCPUs (Intel Xeon), summing to 5.3 min.", "Our DFT code, r²SCAN single point, 4 runs (18 atoms, spin-polarised, light settings): from 21 s (150 k-points) to 48 s (200 k-points) on 16 vCPUs (Intel Xeon), summing to 1.9 min.", "Our DFT code, r²SCAN relaxation (9 atoms, 243 k-points, 5 steps): 32 s on 4 vCPUs (Intel Xeon).", "Our DFT code, r²SCAN relaxation (9 atoms, 576 k-points, 5 steps): 16 s on 16 vCPUs (Intel Xeon).", "Our DFT code, r²SCAN single point with band energies (9 atoms, 400 k-points, bands at 128 k-points): 28 s on 16 vCPUs (Intel Xeon).", "Our DFT code, r²SCAN single point with density of states (9 atoms, 147 k-points, 1,176-point k-mesh for the density of states): 46 s on 4 vCPUs (Intel Xeon).", "Our DFT code, r²SCAN+SOC single point with density of states (9 atoms, 147 k-points, 1,176-point k-mesh for the density of states): 33 s on 16 vCPUs (Intel Xeon).", "Together these used 78 vCPU-minutes."]}}